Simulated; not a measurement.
{"material": "amorphous Al₆₁P₁₇B₁₄Si₈ oxide", "nominal_atomic_percent": {"Al": 22.51, "B": 5.17, "O": 63.1, "P": 6.27, "Si": 2.95}, "how_its_cells_were_made": "The learned potential PET-MAD-S 1.6 cooled 6 melts of about 100 atoms (starting temperature 3400 to 3900 K) at 94 to 110 K/ps, with its pressure corrected to DFT's, to 45% of their starting temperature, and then to 300 K in a few ps. VASP, in r²SCAN+rVV10 without spin, then relaxed each glass's atoms and volume at 0 K. Springs kept the hot anions from pairing. So fast a quench leaves more disorder than a real glass has, and the composition may really crystallise or unmix.", "cell": "Number 4 of 6. One cell's values scatter about the glass's.", "atoms_in_the_cell": {"Al": 22, "B": 6, "O": 63, "P": 6, "Si": 3}, "structure": {"method": "A learned potential's quench, last relaxed in r²SCAN+rVV10 by our DFT code.", "cubic_cell_side_angstrom": 10.513, "positions_angstrom": {"Al": [[5.07, 3.59, 9.53], [6.58, 9.69, 7.68], [1.25, 7.5, 9.26], [5.54, 5.03, 1.32], [7.41, 0.85, 1.69], [6.22, 8.08, 2.13], [4.91, 1.98, 1.96], [0.94, 3.16, 2.59], [8.62, 8.35, 8.99], [1.11, 8.09, 1.93], [5.82, 6.93, 9.75], [2.02, 5.84, 4.44], [6.32, 3.26, 3.83], [2.16, 5.65, 1.49], [0.6, 1.07, 5.56], [5.01, 5.06, 5.68], [3.45, 9.59, 7.92], [1.14, 0.15, 8.52], [8.52, 4.68, 2.98], [4.85, 0.65, 9.88], [8.77, 0.75, 7.17], [5.78, 2.32, 7.11]], "B": [[10.41, 4.18, 0.58], [3.02, 1.56, 6.71], [9.02, 6.63, 5.09], [7.17, 4.5, 9.01], [0.11, 5.34, 6.46], [3.64, 4.44, 3.22]], "O": [[6.27, 3.87, 8.08], [1.97, 2.01, 6.01], [5.02, 9.84, 8.66], [8.97, 2.04, 8.38], [1.92, 8.99, 8.64], [6.2, 6.34, 5.74], [3.41, 9.17, 6.25], [9.7, 6.37, 6.23], [3.84, 0.71, 2.83], [3.26, 0.66, 0.07], [9.83, 4.01, 1.99], [5.78, 0.77, 0.81], [3.6, 4.6, 9.32], [6.16, 5.18, 9.95], [6.41, 1.79, 2.9], [6.91, 8.04, 9.02], [5.02, 2.01, 8.84], [9.19, 1.1, 5.43], [4.29, 1.73, 6.39], [9.92, 5.3, 10.36], [3.32, 8.93, 3.85], [1.33, 9.97, 4.96], [5.92, 3.56, 5.54], [6.17, 8.8, 6.21], [8.05, 5.49, 8.49], [10.02, 8.68, 2.33], [1.62, 6.71, 2.86], [2.15, 9.64, 1.81], [1.52, 1.74, 1.8], [8.28, 1.23, 0.15], [10.03, 7.23, 8.76], [5.09, 3.33, 0.76], [10.48, 4.76, 7.72], [8.85, 1.0, 2.72], [0.71, 0.25, 10.2], [1.3, 4.27, 0.89], [4.49, 3.32, 3.23], [8.23, 3.26, 4.08], [8.17, 7.77, 5.19], [6.05, 7.96, 3.86], [0.23, 2.27, 4.03], [3.83, 5.37, 4.38], [3.88, 5.32, 6.97], [4.32, 6.98, 8.81], [1.04, 5.0, 5.59], [2.16, 4.27, 3.28], [3.84, 5.27, 1.94], [7.99, 7.22, 1.8], [10.15, 2.92, 10.36], [1.59, 7.2, 0.45], [1.9, 7.5, 5.27], [0.08, 0.4, 7.21], [8.39, 9.65, 7.88], [7.5, 9.48, 1.86], [2.71, 0.71, 7.87], [7.78, 3.55, 9.96], [2.03, 6.26, 8.34], [6.9, 0.9, 7.1], [9.11, 5.94, 3.97], [4.65, 9.03, 1.83], [9.13, 8.78, 0.09], [5.61, 6.89, 0.98], [6.75, 4.69, 2.63]], "P": [[8.8, 2.38, 9.84], [2.39, 8.91, 5.16], [3.46, 5.76, 8.35], [3.6, 9.78, 2.57], [8.72, 8.52, 1.53], [6.62, 7.72, 5.25]], "Si": [[9.62, 5.58, 8.81], [1.83, 0.63, 0.75], [9.14, 1.89, 3.99]]}}, "density": {"method": "The volume that VASP's r²SCAN+rVV10 gave after the learned potential's quench.", "known_error": "It was 4% from the measured density (root mean square) in 45 oxide glasses and dense films.", "g_per_cm3": 2.77}, "thermal_conductivity": {"method": "Calculated by the harmonic theory of Allen and Feldman, in r²SCAN+rVV10 without spin, by our plane-wave PAW DFT code. That relaxed the cell's atoms again at its volume, to 0.003 eV/Å, and found its force constants by perturbation theory, at 500 eV and Γ. They were interpolated to 4×4×4 wavevectors, with the long-ranged forces of the Born charges. A mode's diffusivity sums its couplings to the others by the heat flux, and we gave that sum's delta function a Gaussian's standard deviation of 1.6 meV, which is four spacings of the lower half of the modes. The modes have Bose–Einstein statistics, and the structure is frozen at every temperature. Anharmonicity, the long free paths of sound waves, any electrons' heat and a film's interfaces are left out.", "known_error": "It usually reads low, and it failed its check on films. For about 55 bulk oxide glasses at room temperature, it gave a median 0.8 of the measured value, and 0.65 to 1.1 for eight in ten. About a quarter of those were measured as diffusivities, which we multiplied by our own heat capacities. For 19 oxide and nitride films the median was 0.8 too, but that range was 0.5 to 1.6, and it predicted the changes between one laboratory's films no better than assuming none. In–Zn and In–Ga–Zn oxides read 0.45 to 0.75, and no oxide of Hf or Zr could be checked. Other temperatures are nearly unchecked, and the cold values can be much lower still, as Si₃N₄'s was at 100 K.", "at_300_k_w_per_m_k": 1.05, "along_x_y_and_z_at_300_k_w_per_m_k": [1.12, 0.936, 1.1], "by_temperature_w_per_m_k": {"100 K": 0.467, "150 K": 0.686, "200 K": 0.848, "250 K": 0.966, "300 K": 1.05, "400 K": 1.17, "500 K": 1.24, "600 K": 1.28}}, "dielectric_response": {"method": "Perturbation theory in r²SCAN+rVV10 by our DFT code, on a shifted 2×2×2 mesh, with the ions' part from the harmonic modes at Γ. One soft mode can dominate that part in a cell.", "known_error": "These weren't themselves checked against measurements. In 356 oxide cells both constants were a median 2% above those of a method in VASP, whose static constant erred by about 25% against measured oxides. That one was 1.6 to 1.8 times too high for five of nine films with much La or Zr, and only 0.4 to 0.6 of the four highest measured constants, those of Nb₂O₅, SrTa₂O₆, LaLuO₃ and a bismuth borate.", "electronic_dielectric_constant": 2.52, "static_dielectric_constant": 6.07, "mean_born_charges_e": {"Al": 2.8, "B": 2.31, "O": -1.68, "P": 3.52, "Si": 3.12}}, "run_times": ["r²SCAN+rVV10 relaxation, perturbation theory with a field and Allen–Feldman sums in our DFT code (100 atoms): 313 s on 16 vCPUs (AMD EPYC)."]}